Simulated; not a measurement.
{"formula": "HfSiO4", "space_group": "I4_1/amd", "property": "point defect", "of": {"defect": "O vacancy"}, "method": {"name": "r²SCAN supercell at one k-point, searched from several starting structures in PBEsol, corrected for its size, and set against HSE06's band edges, with the energies of the states that are stable or nearly so from a larger supercell of 252 atoms", "program": "VASP 6.6.1, with our DFT code for the band edges and the permittivity, and pydefect 0.10.1 for the correction", "known_error": "Seven anion vacancies' levels were 0.6 eV from measured ones on average; formation energies were 0.5 eV off for Schottky and Frenkel pairs, nearly all in halides, and a like calculation of neutral oxygen vacancies was 0.8 eV off; those tests had no larger supercell."}, "notes": ["The remaining notes are on the crystal's structure and ground state.", "The gap in r²SCAN is typically 20 to 30% too narrow, by our tests."], "caution": "Some of these results are doubtful; see the notes after them.", "structure": {"origin_choice": 2, "cell": {"a": 6.582, "c": 5.971}, "sites": [["Hf", "4a", 0, 0.75, 0.125], ["Si", "4b", 0, 0.25, 0.375], ["O", "16h", 0, 0.0654, 0.1949]], "relaxed_in": "r²SCAN", "starting_structure": "a measured one from the Crystallography Open Database"}, "values": {"host_band_gap_eV": 7.24, "stable_charges": [2, 1, 0], "further_charges_may_be_stable": true, "transition_levels": [{"charges": "+2/+1", "above_valence_band_eV": 2.82, "below_conduction_band_eV": 4.42}, {"charges": "+1/0", "above_valence_band_eV": 3.07, "below_conduction_band_eV": 4.18}], "formation_energy_with_fermi_level_at_valence_band_top_eV": {"+2": -4.36, "+1": -1.54, "0": 1.53}, "formation_energy_with_fermi_level_in_mid_gap_eV": 1.53, "growth_for_these_energies": {"favours_the_defect": "most", "chemical_potentials_from_elements_at_0_K_eV": {"O": -4.65}, "in_equilibrium_with": ["elemental Si", "solid HfO₂ from the Materials Project"]}, "opposite_growth": {"chemical_potentials_from_elements_at_0_K_eV": {"O": -1.1}, "in_equilibrium_with": ["O₂ gas at 1000 K and 1 bar"], "adds_to_formation_energy_eV": 3.55}, "unpaired_electrons": {"+2": 0, "+1": 1, "0": 0}, "capture_of_a_carrier": {"charge_before": 1, "captures": "electron", "zero_phonon_line_eV": 4.18, "relaxation_energy_eV": 1.41, "mean_phonon_energy_meV": 69, "huang_rhys_factor": 20.4, "classical_barrier_to_nonradiative_capture_eV": 1.35, "emission_peak_if_radiative_eV": 2.77, "emission_width_at_300_K_eV": 0.79}}, "ground_state": {"method": "r²SCAN", "program": "our DFT code", "energy_above_hull_meV_per_atom": 0, "magnetic_order": "none"}, "notes_on_the_results": {"notes": ["Charges from +2 to −4 were calculated, in a supercell of 96 atoms whose images lie 11.1 Å apart. There, at one mean-value k-point, away from Γ, VASP relaxed 14 defect structures with PBEsol, and then, with r²SCAN, the best at each charge that the defect held. A relaxation stops, often at its first step in the second functional, once it is predicted to gain under 4 meV more in the first or 8 meV in the second, and that gain is counted. One that runs out of steps may have up to 50 meV left. The size correction (after Kumagai and Oba) uses a static permittivity of 11.6.", "Aligned by the mean electrostatic potential, HSE06's valence-band top lies 0.81 eV below r²SCAN's, and its conduction-band bottom 0.50 eV above r²SCAN's, whose gap is 5.94 eV with the supercell's settings. These values leave out spin–orbit coupling, which hardly changes the ground state's gap. Unless it is said below, a deep level stays put while those edges move, so its depth changes by that edge's shift.", "With r²SCAN, VASP also relaxed the states that are stable or nearly so in a larger supercell, of 252 atoms whose images lie 14.5 Å apart, and corrected them likewise. That changed their energies by +0.05 eV at +2, 0.00 eV at +1, +0.01 eV at 0, +0.05 eV at −1, +0.12 eV at −2, +0.18 eV at −3 and +0.13 eV at −4. The results include those changes, while the structures, the relaxation that follows a capture and any other state's energy are the first cell's. Counting from the valence-band top, the first cell alone gave (+2/+1) at 2.87 eV; (+1/0) at 3.06 eV; (0/−2) at 6.24 eV; (−2/−3) at 6.46 eV; (−3/−4) at 7.16 eV. Not all of that is settled.", "At a charge of +2, its nearest Si (at first 1.62 Å away) moves about 0.8 Å outwards. At a charge of +1, with one unpaired electron and 36% of the atoms' spin on one Si, its nearest Si (at first 1.62 Å away) moves by under 0.05 Å on average. At a charge of 0, its nearest Si (at first 1.62 Å away) moves about 0.2 Å inwards. At a charge of −2, its nearest Si (at first 1.62 Å away) moves about 0.3 Å inwards. At a charge of −3, with one unpaired electron and 57% of the atoms' spin on one Hf, its nearest Si (at first 1.62 Å away) moves about 0.4 Å inwards.", "At a charge of +1 the defect can capture an electron from the conduction-band bottom, which frees 4.18 eV. The atoms then move, by 2.9 amu^½ Å in mass-weighted distance, and give 1.41 eV to phonons, so the emission peaks at 2.77 eV. Of that relaxation, 0.36 eV is the correction for the cell's size, mostly for the ions' polarisation beyond it. The motion and its forces are only those within the cell. By the forces that set off that motion, the phonons' mean energy is 69 meV, and so the Huang–Rhys factor is 20. That makes the band 0.74 eV wide at half its height in the cold, and 0.79 eV at 300 K. The two states' parabolas cross 1.4 eV up, which is the classical barrier to capture without light. Any error in HSE06's gap passes into these energies. Stiff modes rule the phonons' mean energy, so the Huang–Rhys factor is a lower bound. The electron is taken from its band's edge, though by this method it first traps itself in this crystal, by 0.55 eV, which would lower the zero-phonon line by as much. In our tests in GaN, this method's emission peaks were 0.15 to 0.9 eV too low.", "At a charge of −3 or −4 the defect has more electrons than its kind usually holds. The extra electrons may be trapped on the host's atoms beside it, and no run shows whether they would be lower if trapped far away.", "At a charge of −2, but for the move of the conduction-band bottom to HSE06's, electrons are bound hardly more deeply than in the perfect crystal, if at all, and may lie on the host. So that charge isn't counted. A charge more negative than −2 would be unusual for this defect, and isn't counted. Whether a charge more negative than 0 is stable isn't known, since that turns on an energy that this method can't give.", "These numbers aren't settled, and are only for information. With the Fermi level at the valence-band top, the formation energy came out at 7.86 eV at a charge of −1, 14.11 eV at −2, 20.63 eV at −3 and 27.74 eV at −4. Counted from the valence-band top, the runs put the level (0/−2) at 6.29 eV, the level (−2/−3) at 6.52 eV and the level (−3/−4) at 7.11 eV.", "O₂ is taken as no richer than at 1000 K and 1 bar, and all else is at 0 K. With the Fermi level less than 2.18 eV above the valence-band top its energy is below zero, so it would form until it had pushed the Fermi level back.", "HSE06 often makes so wide a gap too narrow, by a few tenths of an eV or, in the widest, by over 2 eV, so levels may lie further from one edge or both than is given, and one just inside the true gap may be missed. The edges' error also passes into the formation energies of charged states, and of those with a shallow or localised carrier."]}, "run_times": {"this_property": ["Our DFT code, r²SCAN single point (12 atoms, 4×4×4 k-mesh): 4 s on 4 vCPUs (AMD EPYC 9R45).", "Our DFT code, HSE06 single point with band energies (12 atoms, 45 k-points, bands at 6 k-points): 41 s on 16 vCPUs (AMD EPYC).", "Our DFT code, r²SCAN single point with band energies (12 atoms, 192 k-points, bands at 4 k-points): 10 s on 4 vCPUs (AMD EPYC).", "Our DFT code, r²SCAN DFPT Γ-point phonons, permittivity and Born charges with their ground state (12 atoms, 4×4×4 k-mesh, further k-points of its own for the field's response): 31 s on 4 vCPUs (AMD EPYC 9R45).", "pydefect, finite-size charge corrections, 26 runs: 2 to 4 s each on 4 vCPUs, summing to 64 s.", "Its runs, timed or not, include those on the perfect crystal, and any on an element, but not those behind its hull of competing phases."]}}